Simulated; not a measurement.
{"formula": "K2UO4", "space_group": "Pbam", "property": "spin–orbit splittings at the band edges", "method": {"name": "r²SCAN with spin–orbit coupling", "program": "dft", "known_error": "In our tests on 11 semiconductors with no atom heavier than tellurium, r²SCAN's split-off energies were typically 5% under the measured ones (in Carrier and Wei, arXiv:cond-mat/0403409), while its gaps are usually too narrow, and its spin splittings have had only one test against measurement (Sakano et al., arXiv:1205.3005)."}, "notes": ["The bands, and so the gap, were made self-consistent with spin–orbit coupling, with no atom moved.", "The crystal has an inversion, which with time reversal keeps every level twofold, so no band's spins are split.", "Coordinates of k are in the reciprocal axes of the conventional cell.", "The remaining notes are on the crystal's structure and ground state.", "Where empty 5f levels set the gap, that in r²SCAN can be far narrower than a hybrid functional's, and we haven't tested it against measurement.", "With spin–orbit coupling a gap in r²SCAN is usually too narrow, so it needn't be nearer the real one than the gap without."], "structure": {"cell": {"a": 6.406, "b": 10.701, "c": 3.543}, "sites": [["K", "4g", 0.0566, 0.3212, 0], ["U", "2b", 0, 0, 0.5], ["O", "4g", 0.189, 0.0492, 0], ["O", "4h", 0.1242, 0.8377, 0.5]], "relaxed_in": "r²SCAN", "starting_structure": "a guess, made by putting other elements into another crystal's structure, and relaxing or resizing it with learned potentials"}, "values": {"r²SCAN_gap_without_the_coupling_eV": 2.27, "r²SCAN_gap_with_the_coupling_eV": 1.98, "valence_top_at": "Γ", "conduction_bottom_at": "zone-boundary point k = (0.5, 0.5, 0)", "valence_spin_splitting_meV": 0, "valence_spin_splitting_coefficient_α_eV_Å": 0, "conduction_spin_splitting_meV": 0, "conduction_spin_splitting_coefficient_α_eV_Å": 0}, "ground_state": {"method": "r²SCAN", "program": "dft", "energy_above_hull_meV_per_atom": 13, "magnetic_order": "none"}, "notes_on_the_results": {"notes": ["Without the coupling, neither edge is a threefold level that lies clear of the other bands, so no split-off energy is given.", "The remaining notes are on the crystal's structure and ground state.", "The crystal lies 13 meV per atom above another structure of this formula, a measured one (COD 1530199) in space group I4/mmm."]}, "run_times": {"this_property": ["r²SCAN+SOC single point with band energies (14 atoms, 48 k-points, with a search for the band edges over many further k-points): 18 s on 16 vCPUs (Intel Xeon)."]}}